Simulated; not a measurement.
{"series": "Ions by the loss of CH3 from alkanes, in the gas", "what_changes": "the carbon skeleton", "about": "These values are gathered from the members' own records, and the series may have further members that aren't given here. A pair of members is compared in the methods that have both. The methods disagree on it if two put it in opposite orders, each by more than any stated margin, and it's otherwise too close to tell if one is within that margin. Signs are counted likewise. A percentage is null where the mean size is within the margin. Agreement between methods doesn't show that they're right.", "quantities": [{"quantity": "the threshold at 0 K of dissociative ionisation, in eV", "methods_and_checks": ["A threshold is the least energy that an electron has to bring for the parts at rest, with no barrier or resonance calculated, and a negative one means that the step gives out energy. Single points in PySCF, in a triple-zeta basis with diffuse functions (quadruple zeta for CCSD(T)), on ωB97X-D3(BJ) structures, with a shared spin–orbit shift and, unless the value is vertical, zero-point energy. A member may never have been made. Each ion has the lowest form that any start reached. Other isomers weren't searched for, and may lie lower. The check that follows covers only the members that are marked as within it. On 16 measured thresholds of dissociative ionisation (of halomethanes, three hydrides and three carbonyls), ωB97M-V is off by a mean of 0.25 eV (2.1%), which passes the limit of 3% that was set beforehand, as do its trends."], "members": [{"member": "e⁻ + C2H6 → CH3⁺ + CH3 + 2 e⁻", "note": "It's within the check.", "ωB97M-V": 13.57, "PBE0-D3(BJ)": 13.74, "r²SCAN-D4": 13.61, "B2GP-PLYP-D3(BJ)": 13.48, "CCSD(T)": 13.58}, {"member": "e⁻ + C3H8 → C2H5⁺ + CH3 + 2 e⁻", "note": "It's within the check.", "ωB97M-V": 11.76, "PBE0-D3(BJ)": 11.82, "r²SCAN-D4": 11.66, "B2GP-PLYP-D3(BJ)": 11.74, "CCSD(T)": 11.83}, {"member": "e⁻ + n-C4H10 → nPr⁺ (rearranged) + CH3 + 2 e⁻", "note": "nPr⁺ has 1 stretched or broken C–H bond (1.97 Å) and 1 new C–H contact at a bonding distance (1.12 Å). So this value isn't comparable with an intact ion's.", "ωB97M-V": 10.86, "PBE0-D3(BJ)": 10.86, "r²SCAN-D4": 10.63, "B2GP-PLYP-D3(BJ)": 10.84, "CCSD(T)": 11.03}, {"member": "e⁻ + i-C4H10 → iPr⁺ + CH3 + 2 e⁻", "note": "It's within the check.", "ωB97M-V": 10.93, "PBE0-D3(BJ)": 10.92, "r²SCAN-D4": 10.7, "B2GP-PLYP-D3(BJ)": 10.91, "CCSD(T)": 11.12}, {"member": "e⁻ + n-C5H12 → nBu⁺ (rearranged) + CH3 + 2 e⁻", "note": "nBu⁺ has 1 stretched or broken C–H bond (2.02 Å) and 1 new C–H contact at a bonding distance (1.11 Å). So this value isn't comparable with an intact ion's.", "ωB97M-V": 10.73, "PBE0-D3(BJ)": 10.71, "r²SCAN-D4": 10.49, "B2GP-PLYP-D3(BJ)": 10.71, "CCSD(T)": 10.89}, {"member": "e⁻ + CMe4 → tBu⁺ + CH3 + 2 e⁻", "note": "It's within the check.", "ωB97M-V": 10.28, "PBE0-D3(BJ)": 10.22, "r²SCAN-D4": 9.99, "B2GP-PLYP-D3(BJ)": 10.27, "CCSD(T)": 10.51}, {"member": "e⁻ + n-C6H14 → CH3CH2CH2CH2CH2⁺ (rearranged) + CH3 + 2 e⁻", "note": "CH3CH2CH2CH2CH2⁺ has 1 stretched or broken C–H bond (2.05 Å) and 1 new C–H contact at a bonding distance (1.11 Å). So this value isn't comparable with an intact ion's.", "ωB97M-V": 10.62, "PBE0-D3(BJ)": 10.58, "r²SCAN-D4": 10.36, "B2GP-PLYP-D3(BJ)": 10.59, "CCSD(T)": 10.74}], "agreement": {"margin": 0.05, "all methods": {"on_each_member's_sign": {"agree": 7, "disagree": 0}, "on_each_pair's_order": {"agree": 21, "disagree": 0}}, "PBE0-D3(BJ) against ωB97M-V": {"on_each_member's_sign": {"agree": 7, "disagree": 0}, "on_each_pair's_order": {"agree": 21, "disagree": 0}, "mean_difference": 0.0143, "mean_absolute_difference_as_percent_of_the_mean_size": 0.5, "mean_absolute_difference_in_changes_between_members_as_percent_of_their_mean_size": 7.4}, "r²SCAN-D4 against ωB97M-V": {"on_each_member's_sign": {"agree": 7, "disagree": 0}, "on_each_pair's_order": {"agree": 21, "disagree": 0}, "mean_difference": -0.187, "mean_absolute_difference_as_percent_of_the_mean_size": 1.8, "mean_absolute_difference_in_changes_between_members_as_percent_of_their_mean_size": 10.7}, "B2GP-PLYP-D3(BJ) against ωB97M-V": {"on_each_member's_sign": {"agree": 7, "disagree": 0}, "on_each_pair's_order": {"agree": 21, "disagree": 0}, "mean_difference": -0.03, "mean_absolute_difference_as_percent_of_the_mean_size": 0.3, "mean_absolute_difference_in_changes_between_members_as_percent_of_their_mean_size": 2.1}, "CCSD(T) against ωB97M-V": {"on_each_member's_sign": {"agree": 7, "disagree": 0}, "on_each_pair's_order": {"agree": 21, "disagree": 0}, "mean_difference": 0.136, "mean_absolute_difference_as_percent_of_the_mean_size": 1.2, "mean_absolute_difference_in_changes_between_members_as_percent_of_their_mean_size": 7.7}}}, {"quantity": "the threshold at 0 K of dissociative attachment, with the electron on what remains, in eV", "methods_and_checks": ["A threshold is the least energy that an electron has to bring for the parts at rest, with no barrier or resonance calculated, and a negative one means that the step gives out energy. Single points in PySCF, in a triple-zeta basis with diffuse functions (quadruple zeta for CCSD(T)), on ωB97X-D3(BJ) structures, with a shared spin–orbit shift and, unless the value is vertical, zero-point energy. A member may never have been made. Each ion has the lowest form that any start reached. Other isomers weren't searched for, and may lie lower. Thresholds of attachment aren't checked against measurements."], "members": [{"member": "e⁻ + C2H6 → CH3⁻ + CH3", "ωB97M-V": 3.78, "PBE0-D3(BJ)": 3.82, "r²SCAN-D4": 3.58, "B2GP-PLYP-D3(BJ)": 3.75, "CCSD(T)": 3.72}, {"member": "e⁻ + C3H8 → C2H5⁻ + CH3", "ωB97M-V": 4.01, "PBE0-D3(BJ)": 4.04, "r²SCAN-D4": 3.81, "B2GP-PLYP-D3(BJ)": 3.99, "CCSD(T)": 3.96}, {"member": "e⁻ + n-C4H10 → nPr⁻ + CH3", "ωB97M-V": 3.84, "PBE0-D3(BJ)": 3.85, "r²SCAN-D4": 3.59, "B2GP-PLYP-D3(BJ)": 3.79, "CCSD(T)": 3.77}, {"member": "e⁻ + i-C4H10 → iPr⁻ + CH3", "ωB97M-V": 3.98, "PBE0-D3(BJ)": 3.95, "r²SCAN-D4": 3.7, "B2GP-PLYP-D3(BJ)": 3.93, "CCSD(T)": 3.93}, {"member": "e⁻ + n-C5H12 → nBu⁻ + CH3", "ωB97M-V": 3.81, "PBE0-D3(BJ)": 3.83, "r²SCAN-D4": 3.57, "B2GP-PLYP-D3(BJ)": 3.78, "CCSD(T)": 3.75}, {"member": "e⁻ + CMe4 → tBu⁻ + CH3", "ωB97M-V": 3.8, "PBE0-D3(BJ)": 3.71, "r²SCAN-D4": 3.45, "B2GP-PLYP-D3(BJ)": 3.7, "CCSD(T)": 3.72}, {"member": "e⁻ + n-C6H14 → CH3CH2CH2CH2CH2⁻ + CH3", "ωB97M-V": 3.82, "PBE0-D3(BJ)": 3.86, "r²SCAN-D4": 3.6, "B2GP-PLYP-D3(BJ)": 3.8, "CCSD(T)": 3.76}], "agreement": {"margin": 0.05, "all methods": {"on_each_member's_sign": {"agree": 7, "disagree": 0}, "on_each_pair's_order": {"agree": 10, "disagree": 0, "too_close_to_tell": 11}}, "PBE0-D3(BJ) against ωB97M-V": {"on_each_member's_sign": {"agree": 7, "disagree": 0}, "on_each_pair's_order": {"agree": 10, "disagree": 0, "too_close_to_tell": 11}, "mean_difference": 0.00286, "mean_absolute_difference_as_percent_of_the_mean_size": 1.0, "mean_absolute_difference_in_changes_between_members_as_percent_of_their_mean_size": 50.9}, "r²SCAN-D4 against ωB97M-V": {"on_each_member's_sign": {"agree": 7, "disagree": 0}, "on_each_pair's_order": {"agree": 10, "disagree": 0, "too_close_to_tell": 11}, "mean_difference": -0.249, "mean_absolute_difference_as_percent_of_the_mean_size": 6.4, "mean_absolute_difference_in_changes_between_members_as_percent_of_their_mean_size": 59.3}, "B2GP-PLYP-D3(BJ) against ωB97M-V": {"on_each_member's_sign": {"agree": 7, "disagree": 0}, "on_each_pair's_order": {"agree": 10, "disagree": 0, "too_close_to_tell": 11}, "mean_difference": -0.0429, "mean_absolute_difference_as_percent_of_the_mean_size": 1.1, "mean_absolute_difference_in_changes_between_members_as_percent_of_their_mean_size": 29.6}, "CCSD(T) against ωB97M-V": {"on_each_member's_sign": {"agree": 7, "disagree": 0}, "on_each_pair's_order": {"agree": 10, "disagree": 0, "too_close_to_tell": 11}, "mean_difference": -0.0614, "mean_absolute_difference_as_percent_of_the_mean_size": 1.6, "mean_absolute_difference_in_changes_between_members_as_percent_of_their_mean_size": 12.0}}}, {"quantity": "the threshold at 0 K of dissociative attachment, with the electron on what is lost, in eV", "methods_and_checks": ["A threshold is the least energy that an electron has to bring for the parts at rest, with no barrier or resonance calculated, and a negative one means that the step gives out energy. Single points in PySCF, in a triple-zeta basis with diffuse functions (quadruple zeta for CCSD(T)), on ωB97X-D3(BJ) structures, with a shared spin–orbit shift and, unless the value is vertical, zero-point energy. A member may never have been made. Each ion has the lowest form that any start reached. Other isomers weren't searched for, and may lie lower. Thresholds of attachment aren't checked against measurements."], "members": [{"member": "e⁻ + C3H8 → C2H5 + CH3⁻", "ωB97M-V": 3.71, "PBE0-D3(BJ)": 3.73, "r²SCAN-D4": 3.5, "B2GP-PLYP-D3(BJ)": 3.7, "CCSD(T)": 3.69}, {"member": "e⁻ + n-C4H10 → nPr + CH3⁻", "ωB97M-V": 3.72, "PBE0-D3(BJ)": 3.73, "r²SCAN-D4": 3.51, "B2GP-PLYP-D3(BJ)": 3.7, "CCSD(T)": 3.7}, {"member": "e⁻ + i-C4H10 → iPr + CH3⁻", "ωB97M-V": 3.63, "PBE0-D3(BJ)": 3.62, "r²SCAN-D4": 3.41, "B2GP-PLYP-D3(BJ)": 3.63, "CCSD(T)": 3.65}, {"member": "e⁻ + n-C5H12 → nBu + CH3⁻", "ωB97M-V": 3.73, "PBE0-D3(BJ)": 3.74, "r²SCAN-D4": 3.52, "B2GP-PLYP-D3(BJ)": 3.72, "CCSD(T)": 3.71}, {"member": "e⁻ + CMe4 → tBu + CH3⁻", "ωB97M-V": 3.61, "PBE0-D3(BJ)": 3.54, "r²SCAN-D4": 3.35, "B2GP-PLYP-D3(BJ)": 3.6, "CCSD(T)": 3.65}, {"member": "e⁻ + n-C6H14 → CH3CH2CH2CH2CH2 + CH3⁻", "ωB97M-V": 3.75, "PBE0-D3(BJ)": 3.76, "r²SCAN-D4": 3.53, "B2GP-PLYP-D3(BJ)": 3.73, "CCSD(T)": 3.72}], "agreement": {"margin": 0.05, "all methods": {"on_each_member's_sign": {"agree": 6, "disagree": 0}, "on_each_pair's_order": {"agree": 4, "disagree": 0, "too_close_to_tell": 11}}, "PBE0-D3(BJ) against ωB97M-V": {"on_each_member's_sign": {"agree": 6, "disagree": 0}, "on_each_pair's_order": {"agree": 8, "disagree": 0, "too_close_to_tell": 7}, "mean_difference": -0.005, "mean_absolute_difference_as_percent_of_the_mean_size": 0.6, "mean_absolute_difference_in_changes_between_members_as_percent_of_their_mean_size": 50.5}, "r²SCAN-D4 against ωB97M-V": {"on_each_member's_sign": {"agree": 6, "disagree": 0}, "on_each_pair's_order": {"agree": 8, "disagree": 0, "too_close_to_tell": 7}, "mean_difference": -0.222, "mean_absolute_difference_as_percent_of_the_mean_size": 6.0, "mean_absolute_difference_in_changes_between_members_as_percent_of_their_mean_size": 28.7}, "B2GP-PLYP-D3(BJ) against ωB97M-V": {"on_each_member's_sign": {"agree": 6, "disagree": 0}, "on_each_pair's_order": {"agree": 8, "disagree": 0, "too_close_to_tell": 7}, "mean_difference": -0.0117, "mean_absolute_difference_as_percent_of_the_mean_size": 0.3, "mean_absolute_difference_in_changes_between_members_as_percent_of_their_mean_size": 12.9}, "CCSD(T) against ωB97M-V": {"on_each_member's_sign": {"agree": 6, "disagree": 0}, "on_each_pair's_order": {"agree": 4, "disagree": 0, "too_close_to_tell": 11}, "mean_difference": -0.005, "mean_absolute_difference_as_percent_of_the_mean_size": 0.7, "mean_absolute_difference_in_changes_between_members_as_percent_of_their_mean_size": 46.5}}}]}